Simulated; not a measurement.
{"formula": "Gd2B3C2", "space_group": "Cmmm", "property": "electric field gradients and quadrupole couplings", "method": {"name": "r²SCAN", "program": "dft", "known_error": "In our tests on 74 crystals, none a known magnet or with a U, 83 quadrupole couplings lay typically 10% from the measured ones, but small ones can be far off, and in four salts with nearly degenerate d orbitals Fe's Mössbauer splittings were mostly 1.6 to 3 times too large."}, "notes": ["The gradients are for atoms at rest. Vzz is the tensor's principal value of largest size. A coupling is the size of eQVzz/h, for the isotope's tabulated quadrupole moment Q (Stone, IAEA, INDC(NDS)-0833, 2021). A site's number counts its element's sites in the structure's order.", "Spin–orbit coupling is left out, which can move the gradients at and beside Gd. In our tests it moved some heavy elements' by next to nothing, and Bi's in Bi₂Se₃ by over half.", "The gradient at Gd is less sure than the known error says: in our tests on three metals, Gd's was 0.4 to 1.6 times the measured one.", "The gradients are those of the magnetic state, whose order, uneven filling of the orbitals or slight distortion can give a site a gradient or an asymmetry that the structure's symmetry forbids. Where it makes a site's atoms differ, the largest is given. An NQR line leaves out the hyperfine field of that order, which would split it.", "The remaining notes are on the crystal's structure and ground state.", "r²SCAN can choose the wrong magnetic order in a metal."], "caution": "Some of these results are doubtful; see the notes after them.", "structure": {"cell": {"a": 3.431, "b": 13.664, "c": 3.719}, "sites": [["Gd", "4i", 0, 0.1342, 0], ["B", "2c", 0.5, 0, 0.5], ["B", "4j", 0, 0.2828, 0.5], ["C", "4j", 0, 0.395, 0.5]], "relaxed_in": "r²SCAN", "starting_structure": "a calculated one from the Materials Project"}, "values": {"sites": {"Gd": {"Vzz_1e21_V_per_m2": 15.1, "asymmetry": 0.51, "isotope": "155Gd", "quadrupole_coupling_size_MHz": 462, "highest_NQR_line_MHz": 241}, "B1": {"Vzz_1e21_V_per_m2": -2.63, "asymmetry": 0.01, "Vzz_axis": "along b (towards a neighbouring C)", "isotope": "11B", "quadrupole_coupling_size_MHz": 2.58, "highest_NQR_line_MHz": 1.29}, "B2": {"Vzz_1e21_V_per_m2": -0.74, "asymmetry": 0.12, "Vzz_axis": "along b (towards a neighbouring C)", "isotope": "11B", "quadrupole_coupling_size_MHz": 0.726, "highest_NQR_line_MHz": 0.364}, "C": {"Vzz_1e21_V_per_m2": -1.05, "asymmetry": 0.78}}}, "ground_state": {"method": "r²SCAN", "program": "dft", "energy_above_hull_meV_per_atom": 0, "magnetic_order": "antiferromagnetic"}, "notes_on_the_results": {"notes": ["By Löwdin's projections, B1's p orbital along the axis of Vzz holds 0.91 electrons, and the two across it 0.74 each on average; B2's p orbital along the axis of Vzz holds 0.82 electrons, and the two across it 0.83 each on average. These counts move charge from anions to cations, so they compare only between sites with like neighbours, and to about 0.03 electron. In our tests an imbalance of under 0.2 electron followed the gradient poorly.", "At Gd and C, a coarser mesh of k-points may change the gradient by up to a quarter, or by 0.04 × 10²¹ V/m² where it is small."]}, "run_times": {"this_property": ["r²SCAN single point with electric field gradients, 2 runs (14 atoms, spin-polarised): 26 s (504 k-points) and 48 s (1,092 k-points) on 16 vCPUs (AMD EPYC).", "r²SCAN single point (14 atoms, 540 k-points, spin-polarised): 39 s on 16 vCPUs (AMD EPYC).", "Together these used 30 vCPU-minutes."]}}